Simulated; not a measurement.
{"formula": "Ru2Ir", "space_group": "C2/m", "property": "Mössbauer parameters", "of": {"nucleus": "193Ir"}, "method": {"name": "r²SCAN", "program": "dft", "known_error": "These runs use's own PAW data, which differ from the ground state's."}, "notes": ["Spin–orbit coupling is left out, which can move the gradients at and beside Ir. In our tests it moved some heavy elements' by next to nothing, and Bi's in Bi₂Se₃ by over half."], "caution": "The crystal's structure or ground state is in some doubt; see the notes after the results.", "values": {"sites": {"Ir": {"isomer_shift_mm_per_s": 0.83, "quadrupole_splitting_mm_per_s": -0.19, "Vzz_1e21_V_per_m2": -1.22, "asymmetry": 0.13, "Vzz_axis": "at 41° to its shortest bond (to Ru)"}}}, "structure": {"cell": {"a": 9.799, "b": 2.713, "c": 6.373, "beta": 103.66}, "sites": [["Ru", "4i", 0.1405, 0, 0.0284], ["Ru", "4i", 0.1955, 0, 0.6409], ["Ir", "4i", 0.4718, 0, 0.6956]], "relaxed_in": "r²SCAN", "starting_structure": "a calculated one from the Alexandria database"}, "ground_state": {"method": "r²SCAN", "program": "dft", "energy_above_hull_meV_per_atom": 5, "magnetic_order": "none"}, "notes_on_the_results": {"notes": ["The parameters are for atoms at rest. Velocities are for the γ ray of 73 keV. The splitting has the sign of eQVzz, for the ground level's tabulated quadrupole moment Q of +751 mb (Stone, IAEA, INDC(NDS)-0833, 2021).", "At Ir, a coarser mesh of k-points changes the quadrupole splitting by 0.01 mm/s.", "By Löwdin's projections in the DFT code, Ir's d orbitals hold 7.80 electrons, and dxy + dx²−y² − (dxz + dyz)/2 − dz² is +0.05, with z along the axis of Vzz. These counts move charge from anions to cations, so they compare only between sites with like neighbours, and to about 0.03 electron. A positive imbalance makes Vzz more positive, but uneven p orbitals, which aren't counted, often outweigh it.", "The isomer shift is against Ir metal, from the density at the nucleus by a straight line that is fitted to the measured shifts of 7 sites. So few sites make the known error itself unsure, and five of them are complex ions, which we calculated in salts of our own choice.", "The remaining notes are on the crystal's structure and ground state.", "The crystal lies 5 meV per atom above another structure of this formula, one from Alexandria in space group Cmcm."]}, "run_times": {"this_property": ["r²SCAN single point with electric field gradients (6 atoms, 5,400 k-points): 49 s on 16 vCPUs (Intel Xeon).", "r²SCAN single point with electric field gradients on a coarser k-mesh as a check (6 atoms, 2,450 k-points): 58 s on 4 vCPUs (Intel Xeon).", "r²SCAN single point (6 atoms, 1,152 k-points): 34 s on 4 vCPUs (Intel Xeon).", "Together these used 19 vCPU-minutes."]}}